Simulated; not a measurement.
{"formula": "CaAgBi", "space_group": "P6_3mc", "property": "a calculation that gave no result", "of": {"calculation": "the study of a defect in DD-RSH-CAM", "settings": {"put": "vacancy", "on": "Bi"}}, "method": {"name": "the study of a defect in DD-RSH-CAM, for the crystal as relaxed in r²SCAN+rVV10", "program": "dft"}, "caution": "The crystal's structure or ground state is in some doubt; see the notes after the results.", "structure": {"cell": {"a": 4.826, "c": 7.761}, "sites": [["Ca", "2a", 0, 0, 0], ["Ag", "2b", "1/3", "2/3", 0.1828], ["Bi", "2b", "1/3", "2/3", 0.7842]], "relaxed_in": "r²SCAN+rVV10", "starting_structure": "a calculated one from the Materials Project"}, "ground_state": {"method": "r²SCAN+rVV10", "program": "dft", "energy_above_hull_meV_per_atom": 0, "magnetic_order": "none"}, "notes_on_the_results": {"notes": ["In r²SCAN the crystal has almost no gap, so it has no permittivity from which to take a share of exact exchange.", "The remaining notes are on the crystal's structure and ground state.", "In r²SCAN+rVV10, a gap as narrow as this crystal's is often half the real one, or less.", "Spin–orbit coupling takes the ground state's density of states at the Fermi level from 0.00 to 0.04 per eV per atom."]}}